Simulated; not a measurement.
{"formula": "BaIrP", "space_group": "P2_13", "property": "Seebeck coefficient against doping and temperature", "of": {"carriers": "holes"}, "method": {"name": "Boltzmann equation at a constant relaxation time, on r²SCAN's bands with spin–orbit coupling", "program": "The DFT code and BoltzTraP2 26.3.1", "known_error": "In our tests on six undoped semimetals at 300 K, it had the wrong sign in four, and missed the measured coefficients by 9 to 177 μV/K. In later tests with the DFT code on ScAs and WSi₂, whose bands overlap by over 1 eV, it had the right signs, and missed their small coefficients by up to 7 μV/K. Our only test on a doped crystal whose bands overlap by over 0.1 eV in r²SCAN was Cu₃SbSe₄, which is really a semiconductor, and there it missed measured coefficients by up to 340 μV/K."}, "notes": ["BoltzTraP2 interpolated the bands from 575 k-points that symmetry leaves distinct, and misses further points near the edges by about 4 meV.", "Each mass is that of one parabolic band with as many holes and the same conductivity or Seebeck coefficient. Those are of the holes alone, and count the undoped crystal's own among them.", "While one sign of carrier conducts, the coefficient depends on how the relaxation time changes with energy, and not on its length. The second set of values has scattering in proportion to the density of states, which in doped crystals missed measurements by more, nearly always falling short, and sometimes had the wrong sign. Among undoped semimetals it had the measured sign in CoSi, NbP, NbAs, TaAs and ScAs, but on r²SCAN's bands not in Fe₂VAl.", "Doping only moves the Fermi level in the static crystal's bands, which is crude at 10²¹ per cm³. Phonon drag and polarons are left out, and whether the crystal can be so doped or so heated isn't calculated.", "The remaining notes are on the crystal's structure and ground state.", "A real form can lie above another if it is made at high pressure or temperature. DFT can also misrank two forms, as r²SCAN puts rutile above anatase, and hcp Co above bcc."], "caution": "Some of these results are doubtful; see the notes after them.", "structure": {"cell": {"a": 6.501}, "sites": [["Ba", "4a", 0.1203, 0.1203, 0.1203], ["Ir", "4a", 0.8475, 0.8475, 0.8475], ["P", "4a", 0.4029, 0.4029, 0.4029]], "relaxed_in": "r²SCAN", "starting_structure": "a calculated one from the Materials Project"}, "values": {"net_doping_per_cm3": [1e+18, 1e+19, 1e+20, 1e+21], "seebeck_coefficient_microvolt_per_K": {"300 K": [-1, -1, -1, 2], "600 K": [1, 1, 1, 6], "900 K": [3, 3, 4, 10]}, "seebeck_coefficient_with_scattering_by_density_of_states_microvolt_per_K": {"300 K": [-27, -27, -26, -8], "600 K": [-36, -35, -35, -21], "900 K": [-45, -45, -44, -36]}, "conductivity_over_relaxation_time_1e18_per_ohm_m_s": {"300 K": [98, 98, 98, 97], "600 K": [99, 99, 99, 100], "900 K": [100, 100, 100, 100]}, "undoped_seebeck_coefficient_microvolt_per_K": {"300 K": -1, "600 K": 1, "900 K": 3}, "undoped_seebeck_coefficient_with_scattering_by_density_of_states_microvolt_per_K": {"300 K": -27, "600 K": -36, "900 K": -45}, "undoped_conductivity_over_relaxation_time_1e18_per_ohm_m_s": {"300 K": 98, "600 K": 99, "900 K": 100}, "undoped_carriers_of_each_sign_per_cm3": {"300 K": 1.2e+21, "600 K": 1.2e+21, "900 K": 1.3e+21}, "fermi_level_below_the_valence_band_top_eV": {"300 K": [0.49, 0.49, 0.5, 0.56], "600 K": [0.48, 0.48, 0.49, 0.56], "900 K": [0.47, 0.47, 0.48, 0.55]}, "conductivity_mass_in_electron_masses": {"300 K": [0.57, 0.57, 0.58, 0.63], "600 K": [0.6, 0.6, 0.6, 0.66], "900 K": [0.64, 0.64, 0.65, 0.72]}, "seebeck_mass_in_electron_masses": {"300 K": [1.1, 1.1, 1.1, 1.1], "600 K": [1.1, 1.1, 1.1, 1.1], "900 K": [1.1, 1.1, 1.1, 1.1]}, "highest_power_factor_over_relaxation_time_1e10_W_per_m_K2_s": {"300 K": 0.023, "600 K": 0.37, "900 K": 0.99}, "doping_at_that_power_factor_per_cm3": {"300 K": 1e+21, "600 K": 1e+21, "900 K": 1e+21}, "seebeck_coefficient_at_that_power_factor_microvolt_per_K": {"300 K": 2, "600 K": 6, "900 K": 10}, "overlap_of_these_bands_eV": 0.71}, "ground_state": {"method": "r²SCAN", "program": "dft", "energy_above_hull_meV_per_atom": 19, "magnetic_order": "none"}, "notes_on_the_results": {"notes": ["The undoped crystal's own electrons and holes change the coefficient by 10 μV/K or more up to 10²¹ per cm³ at 300 K, up to 10²¹ at 600 K and up to 10²¹ at 900 K, and the second set's often at heavier doping and lower temperature too. Those values, of which some even have their sign reversed, hang on the overlap, and on giving electrons and holes the same relaxation time. r²SCAN can close a real gap. HSE06 gives these bands no gap.", "The bands have an overlap of 0.71 eV, against an overlap of 0.62 eV without spin–orbit coupling. A narrow gap or an overlap can change much with the method, and these results with it.", "Within 0.3 eV of their top, the valence bands have maxima at R (one valley) and at a point near k = (0.45, 0.45, 0.45) (one valley, with one spin, 0.21 eV lower). Here k is in the reciprocal axes of the conventional cell. Valleys with a barrier of under 15 meV between them count as one. Where the coupling parts the spins, a valley that is named for a point may lie beside it.", "If the real crystal has a gap, even HSE06 may leave it too narrow or closed, since the structure was relaxed without one, which can move the bonds that set it.", "The undoped values hang on the overlap, and the coefficient above all on the assumption that electrons and holes have the same relaxation time. At 600 and 900 K the two sets disagree even in its sign, so the bands alone don't settle it.", "The highest power factor is sought among the dopings of 10¹⁷ to 10²¹ per cm³ that give the coefficient the carriers' own sign, and leave the Fermi level within 0.5 eV of the overlap. At 300, 600 and 900 K it is still rising at one of those limits. At 300, 600 and 900 K its coefficient is under 100 μV/K in size, so the carriers' own conduction of heat would leave a poor thermoelectric.", "The remaining notes are on the crystal's structure and ground state.", "The crystal lies 19 meV per atom above another structure of this formula, one built by analogy with a form of BaPdP, in space group Cmce."]}, "run_times": {"this_property": ["r²SCAN+SOC single point with band energies, 4 runs (12 atoms, 250 k-points): from 32 s (bands at 15 k-points) to 2.4 min (bands at 252 k-points) on 16 vCPUs (AMD EPYC), summing to 6.4 min.", "BoltzTraP2, band interpolation and Boltzmann transport (12 atoms, 22 bands, 575 irreducible k-points): 11 s on 4 vCPUs (Intel Xeon).", "BoltzTraP2, band interpolation and search for valleys (12 atoms, 22 bands, 575 irreducible k-points): 8 s on 4 vCPUs (Intel Xeon).", "Together these used 1.7 vCPU-hours."]}}